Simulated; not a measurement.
{"formula": "Sr3Ag2Fe2O5S2", "space_group": "I4/mmm", "property": "altermagnetism and spin splitting", "method": {"name": "r²SCAN", "program": "dft", "known_error": "Its classing of a given order agreed with a second analysis for all 137 antiferromagnets in our tests, so it is as sure as the calculated order and structure."}, "notes": ["The remaining notes are on the crystal's structure and ground state.", "r²SCAN can choose the wrong magnetic order, or give one to a crystal that really has none."], "caution": "The crystal's structure or ground state is in some doubt; see the notes after the results.", "structure": {"cell": {"a": 3.954, "c": 27.646}, "sites": [["Ag", "4d", 0, 0.5, 0.25], ["Sr", "2a", 0, 0, 0], ["Sr", "4e", 0, 0, 0.1339], ["Fe", "4e", 0, 0, 0.4325], ["O", "2b", 0, 0, 0.5], ["O", "8g", 0, 0.5, 0.0766], ["S", "4e", 0, 0, 0.3157]], "relaxed_in": "r²SCAN", "starting_structure": "a calculated one from the Alexandria database"}, "values": {"is_altermagnet": false, "largest_spin_moment_within_a_sphere_μB": 3.59}, "ground_state": {"method": "r²SCAN", "program": "dft", "energy_above_hull_meV_per_atom": 27, "magnetic_order": "antiferromagnetic"}, "notes_on_the_results": {"notes": ["In the calculated order, spins are opposed in all of the Fe–Fe pairs at 3.73 Å and in all at 3.95 Å. The real crystal's pattern can be another.", "It isn't an altermagnet, since a translation takes one spin's atoms to the other's, which makes the two spins' bands the same at every k-point. None of the orders that were searched is one.", "The remaining notes are on the crystal's structure and ground state.", "Without a U, the gap in r²SCAN of a compound with moments on an open d shell can be several times too narrow."]}}